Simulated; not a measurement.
{"formula": "Mn3Co4Ge6", "space_group": "Cmm2", "property": "magnetic moments under pressure", "method": {"name": "r²SCAN, from cells of slightly less and more volume with the shape and atoms relaxed, at 0 K", "program": "dft", "known_error": "In our tests of r²SCAN on three strongly magnetic metals, the net moment's fall with pressure was within 12% of the measured one in two of them, but three times too small in YFe₂, and in 29 crystals whose d ln m/d ln V was 1 or more, another meta-GGA found no magnetic order in half, and typically differed by a factor of two in the rest."}, "notes": ["The remaining notes are on the crystal's structure and ground state.", "r²SCAN puts the magnetic metals Cr, Fe and Co too low in energy beside many of their compounds, so one that has been made can seem unstable, most of all where that element is among its competing phases.", "r²SCAN can give a metal moments that are too large, or that the real one lacks, and can choose the wrong order."], "caution": "Some of these results are doubtful; see the notes after them.", "structure": {"cell": {"a": 5.065, "b": 8.676, "c": 7.844}, "sites": [["Mn", "2a", 0, 0, 0], ["Mn", "4c", 0.25, 0.25, 0.2399], ["Co", "2b", 0, 0.5, 0.2371], ["Co", "2b", 0, 0.5, 0.7399], ["Co", "4c", 0.25, 0.25, 0.7393], ["Ge", "2a", 0, 0, 0.3333], ["Ge", "2a", 0, 0, 0.6637], ["Ge", "4e", 0, 0.3347, 0.5013], ["Ge", "4e", 0, 0.3323, 0.9791]], "relaxed_in": "r²SCAN", "starting_structure": "a calculated one from the Materials Project"}, "values": {"log_moment_slope_with_log_volume": 1.21, "hydrostatic_bulk_modulus_GPa": 142}, "ground_state": {"method": "r²SCAN", "program": "dft", "energy_above_hull_meV_per_atom": 118, "magnetic_order": "ferromagnetic"}, "notes_on_the_results": {"notes": ["With 2% less and more volume (steps of 0.02 in ln V), and the shape and atoms relaxed, in the same magnetic order, the pressure changes by +2.99 and −2.68 GPa, which is a bulk modulus of 142 GPa. Each 1% of volume changes a by 0.39%, b by 0.36% and c by 0.24%.", "The integral of the spin density's size, which is 0.95 μB per atom, changes by −2.35% when squeezed and by +2.48% when stretched, so d ln m/d ln V is 1.21. The net moment changes by −0.137 and +0.142 μB per formula unit.", "Its elastic constants didn't settle whether the structure is mechanically stable, and these results are for it with its symmetry kept."]}, "run_times": {"this_property": ["r²SCAN relaxation in a fixed cell, 6 runs (13 atoms, 600 k-points, spin-polarised): from 57 s (2 steps) to 97 s (4 steps) on 16 vCPUs (AMD EPYC), summing to 8.1 min."]}}